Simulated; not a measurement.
{"formula": "IrPdB", "space_group": "Fdd2", "property": "dilute substitutional solute", "of": {"solute": "Al"}, "method": {"name": "r²SCAN supercell, relaxed in a fixed cell and corrected for its strain", "program": "dft", "known_error": "In pure non-magnetic metals, plain r²SCAN missed 22 measured heats of solution by 0.13 eV on average and up to 0.5, 32 changes of volume by 0.6 Å³ and up to 3.8, with transition metals' the worst, and 18 bindings with a vacancy by 0.07 eV and up to 0.2, and all three heats at saturation were 0.3 to 0.7 eV too high; no compound was checked."}, "notes": ["One atom of Al took the place of one of Pd or Ir or B in a supercell of 60 atoms that repeats every 9.5 Å, and the atoms were relaxed in the fixed cell. Each of three unlike sites was calculated.", "The values leave out spin–orbit coupling."], "values": {"replaces": "Pd", "heat_of_solution_from_its_element_eV": -1.77, "chemical_potential_of_the_replaced_atom_for_that_heat_from_its_element_eV": -0.4, "heat_of_solution_at_saturation_eV": -0.08, "change_of_volume_Å3_per_solute_atom": -0.2}, "structure": {"cell": {"a": 8.793, "b": 10.174, "c": 6.645}, "sites": [["Ir", "16b", 0.0121, 0.1328, 0], ["Pd", "16b", 0.0878, 0.1148, 0.5909], ["B", "16b", 0.0604, 0.236, 0.2679]], "relaxed_in": "r²SCAN", "starting_structure": "a measured one from the Crystallography Open Database"}, "ground_state": {"method": "r²SCAN", "program": "dft", "energy_above_hull_meV_per_atom": 0, "magnetic_order": "none"}, "notes_on_the_results": {"notes": ["Its heat of solution on Pd is −1.77 eV, counted from fcc Al (space group Fm-3m), so dissolving it gives off heat. That is for the growth of the host that favours the solute most, with a chemical potential, counted from the element at 0 K, of −0.40 eV for Pd, in equilibrium with solid IrB (structure by analogy). The heat would be −0.92 eV on Ir and −0.21 eV on B, in the growth that favours each. So those differences needn't be site preferences. The Al prefers the site of Pd to that of Ir by 0.87 eV where the host is grown poorest in Pd, the site of Pd to that of Ir by 0.84 eV where it is poorest in Ir, and the site of Pd to that of Ir by 1.03 eV where it is poorest in B. At saturation the heat on Pd is −0.08 eV, with chemical potentials, counted from the elements at 0 K, of −1.69 eV for Al and −0.40 eV for Pd, in equilibrium with solid Pd₂Al from the Materials Project and solid IrB (structure by analogy). That heat depends on how stable solid IrB really is, for which only a predicted structure was used. With little or no cost even then, it may dissolve far beyond the dilute limit, or form a compound that isn't listed.", "With the Al on Pd, relaxing moves the nearest atoms: 3 B by 0.09 Å outwards on average. The Al ends 0.10 Å off the site, and as nearest neighbours has 3 B at 2.38 to 2.55 Å, 3 Pd at 2.54 to 2.62 Å and 3 Ir at 2.69 to 2.78 Å. By the cell's stress and the host's bulk modulus, each atom of Al would hardly change the crystal's volume, by −0.2 Å³. This state has no moments, and no run started with one on the solute.", "On Ir the Al would change the volume by +0.0 Å³, and has 4 B at 2.27 to 2.39 Å, 3 Pd at 2.58 to 2.68 Å and 2 Ir at 2.62 to 2.65 Å. On B it would change the volume by +10.2 Å³, and has 4 Ir at 2.32 to 2.40 Å and 3 Pd at 2.35 to 2.43 Å.", "No site between the atoms was calculated. Each cell was relaxed again after the Al had been pushed 0.3 Å off its place, so that no symmetry could hold it. That gained no more than 0.02 eV. A lower form may still have been missed. Zero-point motion and the entropy of vibrations are left out."]}, "run_times": {"this_property": ["Choice of a supercell: 3 s on 16 vCPUs (AMD EPYC).", "r²SCAN single point, 9 runs: from 39 s (12 atoms, 960 k-points) to 4.4 min (60 atoms, 192 k-points) on 16 vCPUs (AMD EPYC), summing to 19 min.", "r²SCAN relaxation in a fixed cell, 9 runs (60 atoms, 24 k-points): from 49 s to 2.1 min (both of those: 5 steps) on 16 vCPUs, summing to 11 min.", "Together these used 8.2 vCPU-hours.", "Its runs, timed or not, include those on the perfect crystal, but not any shared ones behind its elements' energies and its competing phases."]}}